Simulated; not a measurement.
{"formula": "Al4C3", "space_group": "R-3m", "property": "electronic permittivity and Born charges", "method": {"name": "HSE06 perturbation theory, with the ions held, on the structure from r²SCAN", "program": "dft", "known_error": "In our tests of HSE06 on 19 crystals without moments, the electronic permittivity was typically 2% from the measured one, and at worst 35% too low."}, "notes": ["The indices and the reflectance, at normal incidence, hold well below the gap and above the vibrations, and the polarisability is by Clausius and Mossotti's relation. A single permittivity is a mean over directions, and the single index and the reflectance follow from the mean electronic permittivity. The principal indices are listed lowest first, and the birefringence is their spread.", "Tensors have x along a and y in the plane of a and b, and a Born tensor is that of the atom at its site's listed position, with a row for each direction of the field. An element's sites are numbered in the structure's order.", "The structure's stability wasn't tested in HSE06.", "The remaining notes are on the crystal's structure and ground state.", "The gap in r²SCAN is typically 20 to 30% too narrow, by our tests."], "values": {"electronic_permittivity": 7.07, "refractive_index": 2.66, "principal_refractive_indices": [2.597, 2.597, 2.779], "birefringence": 0.182, "reflectance_below_the_gap": 0.206, "electronic_polarisability_Å3_per_formula_unit": 12.8, "electronic_permittivity_tensor": [[6.75, 0, 0], [0, 6.75, 0], [0, 0, 7.72]], "born_charges_e": [{"site": "Al1", "mean": 2.36, "tensor": [[2.29, 0, 0], [0, 2.29, 0], [0, 0, 2.52]]}, {"site": "Al2", "mean": 2.64, "tensor": [[2.55, 0, 0], [0, 2.55, 0], [0, 0, 2.81]]}, {"site": "C1", "mean": -3.73, "tensor": [[-3.97, 0, 0], [0, -3.97, 0], [0, 0, -3.26]]}, {"site": "C2", "mean": -3.13, "tensor": [[-2.85, 0, 0], [0, -2.85, 0], [0, 0, -3.69]]}]}, "measured": ["Measured: refractive index 2.7 (hexagonal, at 589 nm)."], "structure": {"cell": {"a": 3.337, "c": 24.948}, "sites": [["Al", "6c", 0, 0, 0.1301], ["Al", "6c", 0, 0, 0.2935], ["C", "3a", 0, 0, 0], ["C", "6c", 0, 0, 0.2168]], "relaxed_in": "r²SCAN", "starting_structure": "a measured one from the Crystallography Open Database"}, "ground_state": {"method": "r²SCAN", "program": "dft", "energy_above_hull_meV_per_atom": 0, "magnetic_order": "none"}, "run_times": {"this_property": ["HSE06 single point (7 atoms, 64 k-points): 8 s on 16 vCPUs (Intel Xeon).", "HSE06 DFPT permittivity and Born charges with their ground state, 2 runs (7 atoms): 2.0 min (64 k-points) and 6.4 min (432 k-points, 576-point k-mesh for the field's response in a reduced basis, 48-point k-mesh for the exact exchange in that response) on 16 vCPUs.", "Together these used 2.3 vCPU-hours."]}}